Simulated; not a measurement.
{"series": "Short-range repulsion between Al and another atom", "what_changes": "the other atom's element", "about": "These values are gathered from the members' own records, and the series may have further members that aren't given here. A pair of members is compared in the methods that have both. The methods disagree on it if two put it in opposite orders, each by more than any stated margin, and it's otherwise too close to tell if one is within that margin. Signs are counted likewise. A percentage is null where the mean size is within the margin. Agreement between methods doesn't show that they're right.", "quantities": [{"quantity": "the closest approach at 10 eV, in Å", "methods_and_checks": [{"for": ["H", "He", "Li", "Be", "B", "C", "N", "F", "Ne", "Na", "Mg", "Al", "Si", "P", "S", "Cl", "Ar", "K", "Ca", "Sc", "Ti", "V", "Cr", "Mn", "Fe", "Co", "Ni", "Cu", "Zn", "Ga", "Ge", "As", "Se", "Br", "Kr", "Rb", "Sr", "Y", "Zr", "Nb", "Mo", "Ru", "Rh", "Pd", "Ag", "Cd", "In", "Sn", "Sb", "Te", "I", "Xe", "Cs", "Ba", "La", "Hf", "Ta", "W", "Re", "Os", "Ir", "Pt", "Au", "Hg", "Tl", "Pb", "Bi"], "about": "All-electron calculations in PySCF, spin-unrestricted, with scalar relativity (spin-free X2C), Gaussian nuclei, density fitting and no spin–orbit coupling. The basis is Dyall's uncontracted all-electron triple-zeta one, to which we added even-tempered diffuse functions, and d and f functions in its gaps. It has no counterpoise correction. Of the functionals, r²SCAN is the main one, and only ωB97M-V has a term for dispersion. At each distance r²SCAN searched the spins and the numbers of filled σ, π, δ and φ orbitals, in the like double-zeta basis, with real orbitals and the symmetry C2v. It moved one electron at a time, tried the neighbouring distances' configurations and orbitals, and tried opposite spins on the two atoms. The other methods ranked up to twelve of its configurations within 2 eV of its lowest, in that basis. Its own lowest few and each of theirs were then run in the triple-zeta basis, where each method gives its lowest. They all start from r²SCAN's orbitals, so they can miss a state that it puts higher or lacks, as where Hartree–Fock would part the two spins further, or slide into another of the same symmetry. No solution's stability was tested, so one may be a saddle point, and too high. For each free atom, up to eight within 2 eV were run in every method. A d-block atom was also run from every high-spin filling of its s and d orbitals, and of their hybrids. Under about 100 eV, Hartree–Fock then made a like search of its own for the pair, and gives the lower of its two results. MP2 and CCSD(T) weren't run on that search's states. The turning point of a head-on collision with that energy in the centre-of-mass frame, by interpolating each method's energies. MP2 and CCSD(T) freeze the inner shells of heavy pairs. Hartree–Fock has no correlation, so it's also tallied apart. Pairs of noble gases missed our check against 26 curves of 14 pairs, which were fitted to the scattering of fast beams between 1954 and 1974, and mostly come from one review (Leonas, Sov. Phys. Usp. 15, 266 (1973)). At the middles of those curves, from 0.4 to 78 eV, r²SCAN's closest approach is off by a mean 5.4% (the mark was 5%, the signed mean is +3.7% and the worst 13%), CCSD(T)'s by 5.4% and the ZBL formula's by 9.7%. In its changes between pairs, of a mean 0.61 Å, r²SCAN is off by 21% (the mark was a third), with the right sign in 219 of the 222 over 0.1 Å. Other pairs are unchecked."}, {"for": ["Tc"], "about": "All-electron calculations in PySCF, spin-unrestricted, with scalar relativity (spin-free X2C), Gaussian nuclei, density fitting and no spin–orbit coupling. The basis is Dyall's uncontracted all-electron triple-zeta one, to which we added even-tempered diffuse functions, and d and f functions in its gaps. It has no counterpoise correction. Of the functionals, r²SCAN is the main one, and only ωB97M-V has a term for dispersion. At each distance r²SCAN searched the spins and the numbers of filled σ, π, δ and φ orbitals, in the like double-zeta basis, with real orbitals and the symmetry C2v. It moved one electron at a time, tried the neighbouring distances' configurations and orbitals, and tried opposite spins on the two atoms. The other methods ranked up to twelve of its configurations within 2 eV of its lowest, in that basis. Its own lowest few and each of theirs were then run in the triple-zeta basis, where each method gives its lowest. They all start from r²SCAN's orbitals, so they can miss a state that it puts higher or lacks, as where Hartree–Fock would part the two spins further, or slide into another of the same symmetry. No solution's stability was tested, so one may be a saddle point, and too high. For each free atom, up to eight within 2 eV were run in every method. A d-block atom was also run from every high-spin filling of its s and d orbitals, and of their hybrids. Under about 100 eV, Hartree–Fock then made a like search of its own for the pair, and gives the lower of its two results. MP2 and CCSD(T) weren't run on that search's states. Since r²SCAN doesn't keep Tc's d⁵s², every method, with MP2 and CCSD(T), was also run under about 15 eV from the free atoms' Hartree–Fock orbitals, with Tc in that state and any spins opposed, and gives its lowest result. The turning point of a head-on collision with that energy in the centre-of-mass frame, by interpolating each method's energies. MP2 and CCSD(T) freeze the inner shells of heavy pairs. Hartree–Fock has no correlation, so it's also tallied apart. Pairs of noble gases missed our check against 26 curves of 14 pairs, which were fitted to the scattering of fast beams between 1954 and 1974, and mostly come from one review (Leonas, Sov. Phys. Usp. 15, 266 (1973)). At the middles of those curves, from 0.4 to 78 eV, r²SCAN's closest approach is off by a mean 5.4% (the mark was 5%, the signed mean is +3.7% and the worst 13%), CCSD(T)'s by 5.4% and the ZBL formula's by 9.7%. In its changes between pairs, of a mean 0.61 Å, r²SCAN is off by 21% (the mark was a third), with the right sign in 219 of the 222 over 0.1 Å. Other pairs are unchecked."}], "members": [{"member": "H", "r²SCAN": 0.84, "LDA": 0.832, "PBE0": 0.84, "ωB97M-V": 0.835, "Hartree–Fock": 0.856, "MP2": 0.839, "CCSD(T)": 0.835}, {"member": "He", "r²SCAN": 1.004, "LDA": 0.995, "PBE0": 1.004, "ωB97M-V": 1.006, "Hartree–Fock": 1.009, "MP2": 1.004, "CCSD(T)": 1.003}, {"member": "Li", "r²SCAN": 1.138, "LDA": 1.125, "PBE0": 1.143, "ωB97M-V": 1.148, "Hartree–Fock": 1.162, "MP2": 1.152, "CCSD(T)": 1.147}, {"member": "Be", "r²SCAN": 1.244, "LDA": 1.234, "PBE0": 1.251, "ωB97M-V": 1.268, "Hartree–Fock": 1.272, "MP2": 1.257, "CCSD(T)": 1.266}, {"member": "B", "r²SCAN": 1.22, "LDA": 1.205, "PBE0": 1.224, "ωB97M-V": 1.231, "Hartree–Fock": 1.253, "MP2": 1.231, "CCSD(T)": 1.234}, {"member": "C", "r²SCAN": 1.178, "LDA": 1.157, "PBE0": 1.18, "ωB97M-V": 1.18, "Hartree–Fock": 1.215, "MP2": 1.181, "CCSD(T)": 1.184}, {"member": "N", "r²SCAN": 1.142, "LDA": 1.12, "PBE0": 1.143, "ωB97M-V": 1.143, "Hartree–Fock": 1.183, "MP2": 1.147, "CCSD(T)": 1.145}, {"member": "F", "r²SCAN": 1.079, "LDA": 1.065, "PBE0": 1.079, "ωB97M-V": 1.078, "Hartree–Fock": 1.093, "MP2": 1.074, "CCSD(T)": 1.077}, {"member": "Ne", "r²SCAN": 1.233, "LDA": 1.221, "PBE0": 1.235, "ωB97M-V": 1.237, "Hartree–Fock": 1.239, "MP2": 1.237, "CCSD(T)": 1.236}, {"member": "Na", "r²SCAN": 1.359, "LDA": 1.347, "PBE0": 1.366, "ωB97M-V": 1.372, "Hartree–Fock": 1.389, "MP2": 1.372, "CCSD(T)": 1.368}, {"member": "Mg", "r²SCAN": 1.469, "LDA": 1.461, "PBE0": 1.479, "ωB97M-V": 1.498, "Hartree–Fock": 1.503, "MP2": 1.481, "CCSD(T)": 1.488}, {"member": "Al", "r²SCAN": 1.461, "LDA": 1.443, "PBE0": 1.466, "ωB97M-V": 1.472, "Hartree–Fock": 1.503, "MP2": 1.467, "CCSD(T)": 1.469}, {"member": "Si", "r²SCAN": 1.43, "LDA": 1.409, "PBE0": 1.434, "ωB97M-V": 1.435, "Hartree–Fock": 1.48, "MP2": 1.433, "CCSD(T)": 1.437}, {"member": "P", "r²SCAN": 1.395, "LDA": 1.37, "PBE0": 1.397, "ωB97M-V": 1.394, "Hartree–Fock": 1.449, "MP2": 1.394, "CCSD(T)": 1.399}, {"member": "S", "r²SCAN": 1.361, "LDA": 1.344, "PBE0": 1.362, "ωB97M-V": 1.362, "Hartree–Fock": 1.392, "MP2": 1.36, "CCSD(T)": 1.366}, {"member": "Cl", "r²SCAN": 1.367, "LDA": 1.35, "PBE0": 1.366, "ωB97M-V": 1.365, "Hartree–Fock": 1.389, "MP2": 1.362, "CCSD(T)": 1.365}, {"member": "Ar", "r²SCAN": 1.524, "LDA": 1.505, "PBE0": 1.525, "ωB97M-V": 1.529, "Hartree–Fock": 1.548, "MP2": 1.527, "CCSD(T)": 1.528}, {"member": "K", "r²SCAN": 1.555, "LDA": 1.538, "PBE0": 1.563, "ωB97M-V": 1.571, "Hartree–Fock": 1.61, "MP2": 1.578, "CCSD(T)": 1.577}, {"member": "Ca", "r²SCAN": 1.548, "LDA": 1.531, "PBE0": 1.566, "ωB97M-V": 1.579, "Hartree–Fock": 1.625, "MP2": 1.596, "CCSD(T)": 1.597}, {"member": "Sc", "r²SCAN": 1.474, "LDA": 1.446, "PBE0": 1.485, "ωB97M-V": 1.49, "Hartree–Fock": 1.572, "MP2": 1.485, "CCSD(T)": 1.499}, {"member": "Ti", "r²SCAN": 1.455, "LDA": 1.414, "PBE0": 1.457, "ωB97M-V": 1.461, "Hartree–Fock": 1.547, "MP2": 1.451, "CCSD(T)": 1.465}, {"member": "V", "r²SCAN": 1.436, "LDA": 1.402, "PBE0": 1.445, "ωB97M-V": 1.442, "Hartree–Fock": 1.519, "MP2": 1.417, "CCSD(T)": 1.444}, {"member": "Cr", "r²SCAN": 1.436, "LDA": 1.399, "PBE0": 1.446, "ωB97M-V": 1.44, "Hartree–Fock": 1.512, "MP2": 1.436, "CCSD(T)": 1.444}, {"member": "Mn", "r²SCAN": 1.404, "LDA": 1.376, "PBE0": 1.422, "ωB97M-V": 1.432, "Hartree–Fock": 1.53, "MP2": 1.422, "CCSD(T)": 1.443}, {"member": "Fe", "r²SCAN": 1.368, "LDA": 1.334, "PBE0": 1.388, "ωB97M-V": 1.394, "Hartree–Fock": 1.488, "MP2": 1.344, "CCSD(T)": 1.4}, {"member": "Co", "r²SCAN": 1.343, "LDA": 1.299, "PBE0": 1.357, "ωB97M-V": 1.362, "Hartree–Fock": 1.477, "MP2": 1.278, "CCSD(T)": 1.361}, {"member": "Ni", "r²SCAN": 1.316, "LDA": 1.287, "PBE0": 1.327, "ωB97M-V": 1.33, "Hartree–Fock": 1.442, "MP2": 1.29, "CCSD(T)": 1.323}, {"member": "Cu", "r²SCAN": 1.357, "LDA": 1.341, "PBE0": 1.369, "ωB97M-V": 1.369, "Hartree–Fock": 1.404, "MP2": 1.364, "CCSD(T)": 1.365}, {"member": "Zn", "r²SCAN": 1.456, "LDA": 1.447, "PBE0": 1.471, "ωB97M-V": 1.478, "Hartree–Fock": 1.491, "MP2": 1.466, "CCSD(T)": 1.478}, {"member": "Ga", "r²SCAN": 1.458, "LDA": 1.441, "PBE0": 1.468, "ωB97M-V": 1.473, "Hartree–Fock": 1.506, "MP2": 1.469, "CCSD(T)": 1.472}, {"member": "Ge", "r²SCAN": 1.46, "LDA": 1.438, "PBE0": 1.468, "ωB97M-V": 1.47, "Hartree–Fock": 1.514, "MP2": 1.466, "CCSD(T)": 1.47}, {"member": "As", "r²SCAN": 1.452, "LDA": 1.425, "PBE0": 1.457, "ωB97M-V": 1.457, "Hartree–Fock": 1.514, "MP2": 1.452, "CCSD(T)": 1.459}, {"member": "Se", "r²SCAN": 1.44, "LDA": 1.422, "PBE0": 1.443, "ωB97M-V": 1.445, "Hartree–Fock": 1.475, "MP2": 1.44, "CCSD(T)": 1.447}, {"member": "Br", "r²SCAN": 1.466, "LDA": 1.447, "PBE0": 1.466, "ωB97M-V": 1.466, "Hartree–Fock": 1.493, "MP2": 1.461, "CCSD(T)": 1.466}, {"member": "Kr", "r²SCAN": 1.635, "LDA": 1.613, "PBE0": 1.635, "ωB97M-V": 1.64, "Hartree–Fock": 1.664, "MP2": 1.636, "CCSD(T)": 1.639}, {"member": "Rb", "r²SCAN": 1.664, "LDA": 1.647, "PBE0": 1.669, "ωB97M-V": 1.677, "Hartree–Fock": 1.716, "MP2": 1.681, "CCSD(T)": 1.682}, {"member": "Sr", "r²SCAN": 1.669, "LDA": 1.657, "PBE0": 1.682, "ωB97M-V": 1.697, "Hartree–Fock": 1.73, "MP2": 1.709, "CCSD(T)": 1.71}, {"member": "Y", "r²SCAN": 1.596, "LDA": 1.573, "PBE0": 1.6, "ωB97M-V": 1.606, "Hartree–Fock": 1.67, "MP2": 1.607, "CCSD(T)": 1.616}, {"member": "Zr", "r²SCAN": 1.568, "LDA": 1.531, "PBE0": 1.563, "ωB97M-V": 1.566, "Hartree–Fock": 1.626, "MP2": 1.568, "CCSD(T)": 1.574}, {"member": "Nb", "r²SCAN": 1.542, "LDA": 1.512, "PBE0": 1.544, "ωB97M-V": 1.539, "Hartree–Fock": 1.619, "MP2": 1.54, "CCSD(T)": 1.542}, {"member": "Mo", "r²SCAN": 1.53, "LDA": 1.499, "PBE0": 1.532, "ωB97M-V": 1.527, "Hartree–Fock": 1.617, "MP2": 1.524, "CCSD(T)": 1.532}, {"member": "Tc", "r²SCAN": 1.491, "LDA": 1.459, "PBE0": 1.492, "ωB97M-V": 1.489, "Hartree–Fock": 1.561, "MP2": 1.487, "CCSD(T)": 1.502}, {"member": "Ru", "r²SCAN": 1.452, "LDA": 1.423, "PBE0": 1.457, "ωB97M-V": 1.45, "Hartree–Fock": 1.528, "MP2": 1.439, "CCSD(T)": 1.454}, {"member": "Rh", "r²SCAN": 1.419, "LDA": 1.391, "PBE0": 1.423, "ωB97M-V": 1.418, "Hartree–Fock": 1.488, "MP2": 1.402, "CCSD(T)": 1.419}, {"member": "Pd", "r²SCAN": 1.427, "LDA": 1.413, "PBE0": 1.437, "ωB97M-V": 1.443, "Hartree–Fock": 1.465, "MP2": 1.43, "CCSD(T)": 1.435}, {"member": "Ag", "r²SCAN": 1.491, "LDA": 1.469, "PBE0": 1.499, "ωB97M-V": 1.499, "Hartree–Fock": 1.533, "MP2": 1.484, "CCSD(T)": 1.492}, {"member": "Cd", "r²SCAN": 1.582, "LDA": 1.562, "PBE0": 1.591, "ωB97M-V": 1.593, "Hartree–Fock": 1.614, "MP2": 1.586, "CCSD(T)": 1.591}, {"member": "In", "r²SCAN": 1.578, "LDA": 1.558, "PBE0": 1.586, "ωB97M-V": 1.59, "Hartree–Fock": 1.624, "MP2": 1.581, "CCSD(T)": 1.587}, {"member": "Sn", "r²SCAN": 1.585, "LDA": 1.56, "PBE0": 1.59, "ωB97M-V": 1.592, "Hartree–Fock": 1.641, "MP2": 1.589, "CCSD(T)": 1.592}, {"member": "Sb", "r²SCAN": 1.584, "LDA": 1.553, "PBE0": 1.586, "ωB97M-V": 1.586, "Hartree–Fock": 1.649, "MP2": 1.578, "CCSD(T)": 1.587}, {"member": "Te", "r²SCAN": 1.58, "LDA": 1.558, "PBE0": 1.582, "ωB97M-V": 1.585, "Hartree–Fock": 1.618, "MP2": 1.576, "CCSD(T)": 1.585}, {"member": "I", "r²SCAN": 1.619, "LDA": 1.596, "PBE0": 1.617, "ωB97M-V": 1.617, "Hartree–Fock": 1.649, "MP2": 1.609, "CCSD(T)": 1.617}, {"member": "Xe", "r²SCAN": 1.778, "LDA": 1.753, "PBE0": 1.777, "ωB97M-V": 1.782, "Hartree–Fock": 1.815, "MP2": 1.778, "CCSD(T)": 1.782}, {"member": "Cs", "r²SCAN": 1.774, "LDA": 1.758, "PBE0": 1.779, "ωB97M-V": 1.787, "Hartree–Fock": 1.831, "MP2": 1.791, "CCSD(T)": 1.793}, {"member": "Ba", "r²SCAN": 1.743, "LDA": 1.732, "PBE0": 1.753, "ωB97M-V": 1.765, "Hartree–Fock": 1.817, "MP2": 1.775, "CCSD(T)": 1.775}, {"member": "La", "r²SCAN": 1.673, "LDA": 1.647, "PBE0": 1.675, "ωB97M-V": 1.675, "Hartree–Fock": 1.748, "MP2": 1.686, "CCSD(T)": 1.693}, {"member": "Hf", "r²SCAN": 1.576, "LDA": 1.551, "PBE0": 1.583, "ωB97M-V": 1.588, "Hartree–Fock": 1.642, "MP2": 1.58, "CCSD(T)": 1.589}, {"member": "Ta", "r²SCAN": 1.562, "LDA": 1.538, "PBE0": 1.571, "ωB97M-V": 1.579, "Hartree–Fock": 1.635, "MP2": 1.568, "CCSD(T)": 1.575}, {"member": "W", "r²SCAN": 1.564, "LDA": 1.531, "PBE0": 1.57, "ωB97M-V": 1.566, "Hartree–Fock": 1.642, "MP2": 1.57, "CCSD(T)": 1.573}, {"member": "Re", "r²SCAN": 1.537, "LDA": 1.52, "PBE0": 1.547, "ωB97M-V": 1.558, "Hartree–Fock": 1.611, "MP2": 1.561, "CCSD(T)": 1.566}, {"member": "Os", "r²SCAN": 1.509, "LDA": 1.482, "PBE0": 1.515, "ωB97M-V": 1.518, "Hartree–Fock": 1.572, "MP2": 1.52, "CCSD(T)": 1.529}, {"member": "Ir", "r²SCAN": 1.479, "LDA": 1.448, "PBE0": 1.482, "ωB97M-V": 1.481, "Hartree–Fock": 1.537, "MP2": 1.472, "CCSD(T)": 1.486}, {"member": "Pt", "r²SCAN": 1.461, "LDA": 1.443, "PBE0": 1.468, "ωB97M-V": 1.471, "Hartree–Fock": 1.507, "MP2": 1.462, "CCSD(T)": 1.47}, {"member": "Au", "r²SCAN": 1.506, "LDA": 1.488, "PBE0": 1.513, "ωB97M-V": 1.515, "Hartree–Fock": 1.552, "MP2": 1.507, "CCSD(T)": 1.515}, {"member": "Hg", "r²SCAN": 1.609, "LDA": 1.591, "PBE0": 1.617, "ωB97M-V": 1.618, "Hartree–Fock": 1.649, "MP2": 1.618, "CCSD(T)": 1.625}, {"member": "Tl", "r²SCAN": 1.609, "LDA": 1.591, "PBE0": 1.617, "ωB97M-V": 1.62, "Hartree–Fock": 1.651, "MP2": 1.618, "CCSD(T)": 1.624}, {"member": "Pb", "r²SCAN": 1.622, "LDA": 1.597, "PBE0": 1.627, "ωB97M-V": 1.628, "Hartree–Fock": 1.676, "MP2": 1.629, "CCSD(T)": 1.632}, {"member": "Bi", "r²SCAN": 1.628, "LDA": 1.596, "PBE0": 1.629, "ωB97M-V": 1.629, "Hartree–Fock": 1.694, "MP2": 1.626, "CCSD(T)": 1.634}], "agreement": {"margin": 0.005, "all methods but Hartree–Fock": {"on_each_member's_sign": {"agree": 68, "disagree": 0}, "on_each_pair's_order": {"agree": 2140, "disagree": 41, "too_close_to_tell": 97}}, "all methods": {"on_each_member's_sign": {"agree": 68, "disagree": 0}, "on_each_pair's_order": {"agree": 2034, "disagree": 147, "too_close_to_tell": 97}}, "LDA against r²SCAN": {"on_each_member's_sign": {"agree": 68, "disagree": 0}, "on_each_pair's_order": {"agree": 2184, "disagree": 13, "too_close_to_tell": 81}, "mean_difference": -0.0221, "mean_absolute_difference_as_percent_of_the_mean_size": 1.5, "mean_absolute_difference_in_changes_between_members_as_percent_of_their_mean_size": 5.0}, "PBE0 against r²SCAN": {"on_each_member's_sign": {"agree": 68, "disagree": 0}, "on_each_pair's_order": {"agree": 2205, "disagree": 1, "too_close_to_tell": 72}, "mean_difference": 0.00574, "mean_absolute_difference_as_percent_of_the_mean_size": 0.4, "mean_absolute_difference_in_changes_between_members_as_percent_of_their_mean_size": 3.0}, "ωB97M-V against r²SCAN": {"on_each_member's_sign": {"agree": 68, "disagree": 0}, "on_each_pair's_order": {"agree": 2187, "disagree": 10, "too_close_to_tell": 81}, "mean_difference": 0.00876, "mean_absolute_difference_as_percent_of_the_mean_size": 0.6, "mean_absolute_difference_in_changes_between_members_as_percent_of_their_mean_size": 5.3}, "MP2 against r²SCAN": {"on_each_member's_sign": {"agree": 68, "disagree": 0}, "on_each_pair's_order": {"agree": 2175, "disagree": 25, "too_close_to_tell": 78}, "mean_difference": 0.00309, "mean_absolute_difference_as_percent_of_the_mean_size": 0.7, "mean_absolute_difference_in_changes_between_members_as_percent_of_their_mean_size": 8.0}, "CCSD(T) against r²SCAN": {"on_each_member's_sign": {"agree": 68, "disagree": 0}, "on_each_pair's_order": {"agree": 2175, "disagree": 17, "too_close_to_tell": 86}, "mean_difference": 0.0112, "mean_absolute_difference_as_percent_of_the_mean_size": 0.8, "mean_absolute_difference_in_changes_between_members_as_percent_of_their_mean_size": 6.1}, "Hartree–Fock against r²SCAN": {"on_each_member's_sign": {"agree": 68, "disagree": 0}, "on_each_pair's_order": {"agree": 2084, "disagree": 93, "too_close_to_tell": 101}, "mean_difference": 0.0549, "mean_absolute_difference_as_percent_of_the_mean_size": 3.8, "mean_absolute_difference_in_changes_between_members_as_percent_of_their_mean_size": 16.3}}}, {"quantity": "the closest approach at 100 eV, in Å", "methods_and_checks": [{"for": ["H", "He", "Li", "Be", "B", "C", "N", "F", "Ne", "Na", "Mg", "Al", "Si", "P", "S", "Cl", "Ar", "K", "Ca", "Sc", "Ti", "V", "Cr", "Mn", "Fe", "Co", "Ni", "Cu", "Zn", "Ga", "Ge", "As", "Se", "Br", "Kr", "Rb", "Sr", "Y", "Zr", "Nb", "Mo", "Ru", "Rh", "Pd", "Ag", "Cd", "In", "Sn", "Sb", "Te", "I", "Xe", "Cs", "Ba", "La", "Hf", "Ta", "W", "Re", "Os", "Ir", "Pt", "Au", "Hg", "Tl", "Pb", "Bi"], "about": "All-electron calculations in PySCF, spin-unrestricted, with scalar relativity (spin-free X2C), Gaussian nuclei, density fitting and no spin–orbit coupling. The basis is Dyall's uncontracted all-electron triple-zeta one, to which we added even-tempered diffuse functions, and d and f functions in its gaps. It has no counterpoise correction. Of the functionals, r²SCAN is the main one, and only ωB97M-V has a term for dispersion. At each distance r²SCAN searched the spins and the numbers of filled σ, π, δ and φ orbitals, in the like double-zeta basis, with real orbitals and the symmetry C2v. It moved one electron at a time, tried the neighbouring distances' configurations and orbitals, and tried opposite spins on the two atoms. The other methods ranked up to twelve of its configurations within 2 eV of its lowest, in that basis. Its own lowest few and each of theirs were then run in the triple-zeta basis, where each method gives its lowest. They all start from r²SCAN's orbitals, so they can miss a state that it puts higher or lacks, as where Hartree–Fock would part the two spins further, or slide into another of the same symmetry. No solution's stability was tested, so one may be a saddle point, and too high. For each free atom, up to eight within 2 eV were run in every method. A d-block atom was also run from every high-spin filling of its s and d orbitals, and of their hybrids. Under about 100 eV, Hartree–Fock then made a like search of its own for the pair, and gives the lower of its two results. MP2 and CCSD(T) weren't run on that search's states. The turning point of a head-on collision with that energy in the centre-of-mass frame, by interpolating each method's energies. MP2 and CCSD(T) freeze the inner shells of heavy pairs. Hartree–Fock has no correlation, so it's also tallied apart. Pairs of noble gases missed our check against 26 curves of 14 pairs, which were fitted to the scattering of fast beams between 1954 and 1974, and mostly come from one review (Leonas, Sov. Phys. Usp. 15, 266 (1973)). At the middles of those curves, from 0.4 to 78 eV, r²SCAN's closest approach is off by a mean 5.4% (the mark was 5%, the signed mean is +3.7% and the worst 13%), CCSD(T)'s by 5.4% and the ZBL formula's by 9.7%. In its changes between pairs, of a mean 0.61 Å, r²SCAN is off by 21% (the mark was a third), with the right sign in 219 of the 222 over 0.1 Å. Other pairs are unchecked."}, {"for": ["Tc"], "about": "All-electron calculations in PySCF, spin-unrestricted, with scalar relativity (spin-free X2C), Gaussian nuclei, density fitting and no spin–orbit coupling. The basis is Dyall's uncontracted all-electron triple-zeta one, to which we added even-tempered diffuse functions, and d and f functions in its gaps. It has no counterpoise correction. Of the functionals, r²SCAN is the main one, and only ωB97M-V has a term for dispersion. At each distance r²SCAN searched the spins and the numbers of filled σ, π, δ and φ orbitals, in the like double-zeta basis, with real orbitals and the symmetry C2v. It moved one electron at a time, tried the neighbouring distances' configurations and orbitals, and tried opposite spins on the two atoms. The other methods ranked up to twelve of its configurations within 2 eV of its lowest, in that basis. Its own lowest few and each of theirs were then run in the triple-zeta basis, where each method gives its lowest. They all start from r²SCAN's orbitals, so they can miss a state that it puts higher or lacks, as where Hartree–Fock would part the two spins further, or slide into another of the same symmetry. No solution's stability was tested, so one may be a saddle point, and too high. For each free atom, up to eight within 2 eV were run in every method. A d-block atom was also run from every high-spin filling of its s and d orbitals, and of their hybrids. Under about 100 eV, Hartree–Fock then made a like search of its own for the pair, and gives the lower of its two results. MP2 and CCSD(T) weren't run on that search's states. Since r²SCAN doesn't keep Tc's d⁵s², every method, with MP2 and CCSD(T), was also run under about 15 eV from the free atoms' Hartree–Fock orbitals, with Tc in that state and any spins opposed, and gives its lowest result. The turning point of a head-on collision with that energy in the centre-of-mass frame, by interpolating each method's energies. MP2 and CCSD(T) freeze the inner shells of heavy pairs. Hartree–Fock has no correlation, so it's also tallied apart. Pairs of noble gases missed our check against 26 curves of 14 pairs, which were fitted to the scattering of fast beams between 1954 and 1974, and mostly come from one review (Leonas, Sov. Phys. Usp. 15, 266 (1973)). At the middles of those curves, from 0.4 to 78 eV, r²SCAN's closest approach is off by a mean 5.4% (the mark was 5%, the signed mean is +3.7% and the worst 13%), CCSD(T)'s by 5.4% and the ZBL formula's by 9.7%. In its changes between pairs, of a mean 0.61 Å, r²SCAN is off by 21% (the mark was a third), with the right sign in 219 of the 222 over 0.1 Å. Other pairs are unchecked."}], "members": [{"member": "H", "r²SCAN": 0.364, "LDA": 0.363, "PBE0": 0.364, "ωB97M-V": 0.364, "Hartree–Fock": 0.365, "MP2": 0.364, "CCSD(T)": 0.364}, {"member": "He", "r²SCAN": 0.515, "LDA": 0.512, "PBE0": 0.515, "ωB97M-V": 0.515, "Hartree–Fock": 0.518, "MP2": 0.516, "CCSD(T)": 0.516}, {"member": "Li", "r²SCAN": 0.576, "LDA": 0.574, "PBE0": 0.576, "ωB97M-V": 0.577, "Hartree–Fock": 0.579, "MP2": 0.577, "CCSD(T)": 0.577}, {"member": "Be", "r²SCAN": 0.614, "LDA": 0.612, "PBE0": 0.614, "ωB97M-V": 0.615, "Hartree–Fock": 0.617, "MP2": 0.614, "CCSD(T)": 0.615}, {"member": "B", "r²SCAN": 0.639, "LDA": 0.636, "PBE0": 0.64, "ωB97M-V": 0.64, "Hartree–Fock": 0.643, "MP2": 0.64, "CCSD(T)": 0.641}, {"member": "C", "r²SCAN": 0.656, "LDA": 0.652, "PBE0": 0.656, "ωB97M-V": 0.657, "Hartree–Fock": 0.662, "MP2": 0.656, "CCSD(T)": 0.657}, {"member": "N", "r²SCAN": 0.675, "LDA": 0.669, "PBE0": 0.674, "ωB97M-V": 0.675, "Hartree–Fock": 0.681, "MP2": 0.675, "CCSD(T)": 0.675}, {"member": "F", "r²SCAN": 0.745, "LDA": 0.739, "PBE0": 0.744, "ωB97M-V": 0.745, "Hartree–Fock": 0.75, "MP2": 0.745, "CCSD(T)": 0.746}, {"member": "Ne", "r²SCAN": 0.777, "LDA": 0.773, "PBE0": 0.776, "ωB97M-V": 0.777, "Hartree–Fock": 0.778, "MP2": 0.777, "CCSD(T)": 0.777}, {"member": "Na", "r²SCAN": 0.787, "LDA": 0.784, "PBE0": 0.787, "ωB97M-V": 0.788, "Hartree–Fock": 0.79, "MP2": 0.787, "CCSD(T)": 0.787}, {"member": "Mg", "r²SCAN": 0.801, "LDA": 0.798, "PBE0": 0.801, "ωB97M-V": 0.802, "Hartree–Fock": 0.803, "MP2": 0.801, "CCSD(T)": 0.801}, {"member": "Al", "r²SCAN": 0.811, "LDA": 0.808, "PBE0": 0.812, "ωB97M-V": 0.813, "Hartree–Fock": 0.816, "MP2": 0.812, "CCSD(T)": 0.812}, {"member": "Si", "r²SCAN": 0.821, "LDA": 0.817, "PBE0": 0.822, "ωB97M-V": 0.822, "Hartree–Fock": 0.827, "MP2": 0.821, "CCSD(T)": 0.822}, {"member": "P", "r²SCAN": 0.833, "LDA": 0.827, "PBE0": 0.833, "ωB97M-V": 0.833, "Hartree–Fock": 0.84, "MP2": 0.832, "CCSD(T)": 0.833}, {"member": "S", "r²SCAN": 0.85, "LDA": 0.845, "PBE0": 0.85, "ωB97M-V": 0.851, "Hartree–Fock": 0.856, "MP2": 0.85, "CCSD(T)": 0.85}, {"member": "Cl", "r²SCAN": 0.876, "LDA": 0.87, "PBE0": 0.876, "ωB97M-V": 0.876, "Hartree–Fock": 0.882, "MP2": 0.875, "CCSD(T)": 0.876}, {"member": "Ar", "r²SCAN": 0.919, "LDA": 0.913, "PBE0": 0.918, "ωB97M-V": 0.92, "Hartree–Fock": 0.924, "MP2": 0.919, "CCSD(T)": 0.919}, {"member": "K", "r²SCAN": 0.936, "LDA": 0.93, "PBE0": 0.936, "ωB97M-V": 0.937, "Hartree–Fock": 0.945, "MP2": 0.938, "CCSD(T)": 0.938}, {"member": "Ca", "r²SCAN": 0.937, "LDA": 0.932, "PBE0": 0.939, "ωB97M-V": 0.941, "Hartree–Fock": 0.949, "MP2": 0.942, "CCSD(T)": 0.942}, {"member": "Sc", "r²SCAN": 0.928, "LDA": 0.923, "PBE0": 0.929, "ωB97M-V": 0.932, "Hartree–Fock": 0.939, "MP2": 0.932, "CCSD(T)": 0.933}, {"member": "Ti", "r²SCAN": 0.92, "LDA": 0.914, "PBE0": 0.919, "ωB97M-V": 0.921, "Hartree–Fock": 0.927, "MP2": 0.921, "CCSD(T)": 0.922}, {"member": "V", "r²SCAN": 0.913, "LDA": 0.907, "PBE0": 0.913, "ωB97M-V": 0.914, "Hartree–Fock": 0.919, "MP2": 0.913, "CCSD(T)": 0.915}, {"member": "Cr", "r²SCAN": 0.908, "LDA": 0.901, "PBE0": 0.908, "ωB97M-V": 0.908, "Hartree–Fock": 0.917, "MP2": 0.907, "CCSD(T)": 0.908}, {"member": "Mn", "r²SCAN": 0.897, "LDA": 0.89, "PBE0": 0.898, "ωB97M-V": 0.899, "Hartree–Fock": 0.911, "MP2": 0.896, "CCSD(T)": 0.9}, {"member": "Fe", "r²SCAN": 0.883, "LDA": 0.876, "PBE0": 0.883, "ωB97M-V": 0.884, "Hartree–Fock": 0.897, "MP2": 0.881, "CCSD(T)": 0.885}, {"member": "Co", "r²SCAN": 0.875, "LDA": 0.869, "PBE0": 0.875, "ωB97M-V": 0.877, "Hartree–Fock": 0.886, "MP2": 0.874, "CCSD(T)": 0.876}, {"member": "Ni", "r²SCAN": 0.873, "LDA": 0.868, "PBE0": 0.873, "ωB97M-V": 0.875, "Hartree–Fock": 0.881, "MP2": 0.873, "CCSD(T)": 0.874}, {"member": "Cu", "r²SCAN": 0.878, "LDA": 0.874, "PBE0": 0.878, "ωB97M-V": 0.879, "Hartree–Fock": 0.881, "MP2": 0.879, "CCSD(T)": 0.879}, {"member": "Zn", "r²SCAN": 0.89, "LDA": 0.887, "PBE0": 0.891, "ωB97M-V": 0.892, "Hartree–Fock": 0.892, "MP2": 0.89, "CCSD(T)": 0.891}, {"member": "Ga", "r²SCAN": 0.897, "LDA": 0.894, "PBE0": 0.898, "ωB97M-V": 0.899, "Hartree–Fock": 0.901, "MP2": 0.898, "CCSD(T)": 0.898}, {"member": "Ge", "r²SCAN": 0.904, "LDA": 0.9, "PBE0": 0.905, "ωB97M-V": 0.905, "Hartree–Fock": 0.909, "MP2": 0.904, "CCSD(T)": 0.905}, {"member": "As", "r²SCAN": 0.913, "LDA": 0.908, "PBE0": 0.913, "ωB97M-V": 0.914, "Hartree–Fock": 0.919, "MP2": 0.912, "CCSD(T)": 0.913}, {"member": "Se", "r²SCAN": 0.93, "LDA": 0.925, "PBE0": 0.931, "ωB97M-V": 0.931, "Hartree–Fock": 0.936, "MP2": 0.93, "CCSD(T)": 0.931}, {"member": "Br", "r²SCAN": 0.955, "LDA": 0.949, "PBE0": 0.955, "ωB97M-V": 0.955, "Hartree–Fock": 0.961, "MP2": 0.954, "CCSD(T)": 0.955}, {"member": "Kr", "r²SCAN": 0.994, "LDA": 0.988, "PBE0": 0.994, "ωB97M-V": 0.995, "Hartree–Fock": 1.0, "MP2": 0.994, "CCSD(T)": 0.994}, {"member": "Rb", "r²SCAN": 1.013, "LDA": 1.007, "PBE0": 1.013, "ωB97M-V": 1.014, "Hartree–Fock": 1.021, "MP2": 1.014, "CCSD(T)": 1.014}, {"member": "Sr", "r²SCAN": 1.021, "LDA": 1.016, "PBE0": 1.022, "ωB97M-V": 1.024, "Hartree–Fock": 1.031, "MP2": 1.024, "CCSD(T)": 1.025}, {"member": "Y", "r²SCAN": 1.017, "LDA": 1.012, "PBE0": 1.017, "ωB97M-V": 1.02, "Hartree–Fock": 1.026, "MP2": 1.02, "CCSD(T)": 1.021}, {"member": "Zr", "r²SCAN": 1.015, "LDA": 1.008, "PBE0": 1.014, "ωB97M-V": 1.016, "Hartree–Fock": 1.023, "MP2": 1.015, "CCSD(T)": 1.017}, {"member": "Nb", "r²SCAN": 1.011, "LDA": 1.004, "PBE0": 1.01, "ωB97M-V": 1.01, "Hartree–Fock": 1.021, "MP2": 1.01, "CCSD(T)": 1.01}, {"member": "Mo", "r²SCAN": 1.007, "LDA": 0.999, "PBE0": 1.006, "ωB97M-V": 1.006, "Hartree–Fock": 1.018, "MP2": 1.006, "CCSD(T)": 1.007}, {"member": "Tc", "r²SCAN": 0.995, "LDA": 0.988, "PBE0": 0.995, "ωB97M-V": 0.995, "Hartree–Fock": 1.008, "MP2": 0.995, "CCSD(T)": 0.997}, {"member": "Ru", "r²SCAN": 0.988, "LDA": 0.981, "PBE0": 0.988, "ωB97M-V": 0.989, "Hartree–Fock": 0.998, "MP2": 0.987, "CCSD(T)": 0.989}, {"member": "Rh", "r²SCAN": 0.988, "LDA": 0.981, "PBE0": 0.988, "ωB97M-V": 0.988, "Hartree–Fock": 0.995, "MP2": 0.987, "CCSD(T)": 0.988}, {"member": "Pd", "r²SCAN": 0.993, "LDA": 0.988, "PBE0": 0.994, "ωB97M-V": 0.995, "Hartree–Fock": 0.998, "MP2": 0.994, "CCSD(T)": 0.994}, {"member": "Ag", "r²SCAN": 1.002, "LDA": 0.997, "PBE0": 1.003, "ωB97M-V": 1.003, "Hartree–Fock": 1.007, "MP2": 1.002, "CCSD(T)": 1.003}, {"member": "Cd", "r²SCAN": 1.01, "LDA": 1.007, "PBE0": 1.011, "ωB97M-V": 1.012, "Hartree–Fock": 1.014, "MP2": 1.011, "CCSD(T)": 1.012}, {"member": "In", "r²SCAN": 1.014, "LDA": 1.01, "PBE0": 1.015, "ωB97M-V": 1.015, "Hartree–Fock": 1.019, "MP2": 1.014, "CCSD(T)": 1.015}, {"member": "Sn", "r²SCAN": 1.017, "LDA": 1.012, "PBE0": 1.018, "ωB97M-V": 1.018, "Hartree–Fock": 1.024, "MP2": 1.017, "CCSD(T)": 1.018}, {"member": "Sb", "r²SCAN": 1.02, "LDA": 1.014, "PBE0": 1.02, "ωB97M-V": 1.021, "Hartree–Fock": 1.028, "MP2": 1.019, "CCSD(T)": 1.02}, {"member": "Te", "r²SCAN": 1.031, "LDA": 1.026, "PBE0": 1.032, "ωB97M-V": 1.033, "Hartree–Fock": 1.038, "MP2": 1.03, "CCSD(T)": 1.032}, {"member": "I", "r²SCAN": 1.051, "LDA": 1.044, "PBE0": 1.051, "ωB97M-V": 1.051, "Hartree–Fock": 1.058, "MP2": 1.049, "CCSD(T)": 1.051}, {"member": "Xe", "r²SCAN": 1.083, "LDA": 1.076, "PBE0": 1.083, "ωB97M-V": 1.084, "Hartree–Fock": 1.09, "MP2": 1.083, "CCSD(T)": 1.084}, {"member": "Cs", "r²SCAN": 1.095, "LDA": 1.089, "PBE0": 1.095, "ωB97M-V": 1.097, "Hartree–Fock": 1.106, "MP2": 1.097, "CCSD(T)": 1.097}, {"member": "Ba", "r²SCAN": 1.097, "LDA": 1.092, "PBE0": 1.099, "ωB97M-V": 1.102, "Hartree–Fock": 1.11, "MP2": 1.103, "CCSD(T)": 1.103}, {"member": "La", "r²SCAN": 1.086, "LDA": 1.08, "PBE0": 1.088, "ωB97M-V": 1.09, "Hartree–Fock": 1.103, "MP2": 1.094, "CCSD(T)": 1.095}, {"member": "Hf", "r²SCAN": 1.03, "LDA": 1.025, "PBE0": 1.031, "ωB97M-V": 1.033, "Hartree–Fock": 1.039, "MP2": 1.03, "CCSD(T)": 1.033}, {"member": "Ta", "r²SCAN": 1.031, "LDA": 1.025, "PBE0": 1.031, "ωB97M-V": 1.033, "Hartree–Fock": 1.041, "MP2": 1.03, "CCSD(T)": 1.032}, {"member": "W", "r²SCAN": 1.031, "LDA": 1.024, "PBE0": 1.032, "ωB97M-V": 1.032, "Hartree–Fock": 1.043, "MP2": 1.033, "CCSD(T)": 1.034}, {"member": "Re", "r²SCAN": 1.028, "LDA": 1.021, "PBE0": 1.029, "ωB97M-V": 1.03, "Hartree–Fock": 1.041, "MP2": 1.032, "CCSD(T)": 1.033}, {"member": "Os", "r²SCAN": 1.023, "LDA": 1.016, "PBE0": 1.023, "ωB97M-V": 1.024, "Hartree–Fock": 1.033, "MP2": 1.026, "CCSD(T)": 1.027}, {"member": "Ir", "r²SCAN": 1.024, "LDA": 1.018, "PBE0": 1.025, "ωB97M-V": 1.025, "Hartree–Fock": 1.032, "MP2": 1.026, "CCSD(T)": 1.028}, {"member": "Pt", "r²SCAN": 1.031, "LDA": 1.026, "PBE0": 1.032, "ωB97M-V": 1.033, "Hartree–Fock": 1.037, "MP2": 1.034, "CCSD(T)": 1.035}, {"member": "Au", "r²SCAN": 1.044, "LDA": 1.04, "PBE0": 1.045, "ωB97M-V": 1.046, "Hartree–Fock": 1.049, "MP2": 1.048, "CCSD(T)": 1.048}, {"member": "Hg", "r²SCAN": 1.059, "LDA": 1.055, "PBE0": 1.059, "ωB97M-V": 1.06, "Hartree–Fock": 1.062, "MP2": 1.062, "CCSD(T)": 1.062}, {"member": "Tl", "r²SCAN": 1.063, "LDA": 1.058, "PBE0": 1.063, "ωB97M-V": 1.064, "Hartree–Fock": 1.068, "MP2": 1.066, "CCSD(T)": 1.066}, {"member": "Pb", "r²SCAN": 1.068, "LDA": 1.062, "PBE0": 1.068, "ωB97M-V": 1.068, "Hartree–Fock": 1.074, "MP2": 1.07, "CCSD(T)": 1.07}, {"member": "Bi", "r²SCAN": 1.072, "LDA": 1.065, "PBE0": 1.071, "ωB97M-V": 1.072, "Hartree–Fock": 1.079, "MP2": 1.073, "CCSD(T)": 1.074}], "agreement": {"margin": 0.005, "all methods but Hartree–Fock": {"on_each_member's_sign": {"agree": 68, "disagree": 0}, "on_each_pair's_order": {"agree": 2181, "disagree": 0, "too_close_to_tell": 97}}, "all methods": {"on_each_member's_sign": {"agree": 68, "disagree": 0}, "on_each_pair's_order": {"agree": 2169, "disagree": 0, "too_close_to_tell": 109}}, "LDA against r²SCAN": {"on_each_member's_sign": {"agree": 68, "disagree": 0}, "on_each_pair's_order": {"agree": 2194, "disagree": 0, "too_close_to_tell": 84}, "mean_difference": -0.00522, "mean_absolute_difference_as_percent_of_the_mean_size": 0.6, "mean_absolute_difference_in_changes_between_members_as_percent_of_their_mean_size": 1.1}, "PBE0 against r²SCAN": {"on_each_member's_sign": {"agree": 68, "disagree": 0}, "on_each_pair's_order": {"agree": 2199, "disagree": 0, "too_close_to_tell": 79}, "mean_difference": 0.000279, "mean_absolute_difference_as_percent_of_the_mean_size": 0.1, "mean_absolute_difference_in_changes_between_members_as_percent_of_their_mean_size": 0.5}, "ωB97M-V against r²SCAN": {"on_each_member's_sign": {"agree": 68, "disagree": 0}, "on_each_pair's_order": {"agree": 2200, "disagree": 0, "too_close_to_tell": 78}, "mean_difference": 0.00122, "mean_absolute_difference_as_percent_of_the_mean_size": 0.1, "mean_absolute_difference_in_changes_between_members_as_percent_of_their_mean_size": 0.8}, "MP2 against r²SCAN": {"on_each_member's_sign": {"agree": 68, "disagree": 0}, "on_each_pair's_order": {"agree": 2194, "disagree": 0, "too_close_to_tell": 84}, "mean_difference": 0.000765, "mean_absolute_difference_as_percent_of_the_mean_size": 0.1, "mean_absolute_difference_in_changes_between_members_as_percent_of_their_mean_size": 1.3}, "CCSD(T) against r²SCAN": {"on_each_member's_sign": {"agree": 68, "disagree": 0}, "on_each_pair's_order": {"agree": 2192, "disagree": 0, "too_close_to_tell": 86}, "mean_difference": 0.00166, "mean_absolute_difference_as_percent_of_the_mean_size": 0.2, "mean_absolute_difference_in_changes_between_members_as_percent_of_their_mean_size": 1.2}, "Hartree–Fock against r²SCAN": {"on_each_member's_sign": {"agree": 68, "disagree": 0}, "on_each_pair's_order": {"agree": 2186, "disagree": 0, "too_close_to_tell": 92}, "mean_difference": 0.00716, "mean_absolute_difference_as_percent_of_the_mean_size": 0.8, "mean_absolute_difference_in_changes_between_members_as_percent_of_their_mean_size": 2.5}}}, {"quantity": "the closest approach at 100 eV less the ZBL formula's, in % of that", "methods_and_checks": [{"for": ["H", "He", "Li", "Be", "B", "C", "N", "F", "Ne", "Na", "Mg", "Al", "Si", "P", "S", "Cl", "Ar", "K", "Ca", "Sc", "Ti", "V", "Cr", "Mn", "Fe", "Co", "Ni", "Cu", "Zn", "Ga", "Ge", "As", "Se", "Br", "Kr", "Rb", "Sr", "Y", "Zr", "Nb", "Mo", "Ru", "Rh", "Pd", "Ag", "Cd", "In", "Sn", "Sb", "Te", "I", "Xe", "Cs", "Ba", "La", "Hf", "Ta", "W", "Re", "Os", "Ir", "Pt", "Au", "Hg", "Tl", "Pb", "Bi"], "about": "All-electron calculations in PySCF, spin-unrestricted, with scalar relativity (spin-free X2C), Gaussian nuclei, density fitting and no spin–orbit coupling. The basis is Dyall's uncontracted all-electron triple-zeta one, to which we added even-tempered diffuse functions, and d and f functions in its gaps. It has no counterpoise correction. Of the functionals, r²SCAN is the main one, and only ωB97M-V has a term for dispersion. At each distance r²SCAN searched the spins and the numbers of filled σ, π, δ and φ orbitals, in the like double-zeta basis, with real orbitals and the symmetry C2v. It moved one electron at a time, tried the neighbouring distances' configurations and orbitals, and tried opposite spins on the two atoms. The other methods ranked up to twelve of its configurations within 2 eV of its lowest, in that basis. Its own lowest few and each of theirs were then run in the triple-zeta basis, where each method gives its lowest. They all start from r²SCAN's orbitals, so they can miss a state that it puts higher or lacks, as where Hartree–Fock would part the two spins further, or slide into another of the same symmetry. No solution's stability was tested, so one may be a saddle point, and too high. For each free atom, up to eight within 2 eV were run in every method. A d-block atom was also run from every high-spin filling of its s and d orbitals, and of their hybrids. Under about 100 eV, Hartree–Fock then made a like search of its own for the pair, and gives the lower of its two results. MP2 and CCSD(T) weren't run on that search's states. The turning point of a head-on collision with that energy in the centre-of-mass frame, by interpolating each method's energies. MP2 and CCSD(T) freeze the inner shells of heavy pairs. Hartree–Fock has no correlation, so it's also tallied apart. Pairs of noble gases missed our check against 26 curves of 14 pairs, which were fitted to the scattering of fast beams between 1954 and 1974, and mostly come from one review (Leonas, Sov. Phys. Usp. 15, 266 (1973)). At the middles of those curves, from 0.4 to 78 eV, r²SCAN's closest approach is off by a mean 5.4% (the mark was 5%, the signed mean is +3.7% and the worst 13%), CCSD(T)'s by 5.4% and the ZBL formula's by 9.7%. In its changes between pairs, of a mean 0.61 Å, r²SCAN is off by 21% (the mark was a third), with the right sign in 219 of the 222 over 0.1 Å. Other pairs are unchecked."}, {"for": ["Tc"], "about": "All-electron calculations in PySCF, spin-unrestricted, with scalar relativity (spin-free X2C), Gaussian nuclei, density fitting and no spin–orbit coupling. The basis is Dyall's uncontracted all-electron triple-zeta one, to which we added even-tempered diffuse functions, and d and f functions in its gaps. It has no counterpoise correction. Of the functionals, r²SCAN is the main one, and only ωB97M-V has a term for dispersion. At each distance r²SCAN searched the spins and the numbers of filled σ, π, δ and φ orbitals, in the like double-zeta basis, with real orbitals and the symmetry C2v. It moved one electron at a time, tried the neighbouring distances' configurations and orbitals, and tried opposite spins on the two atoms. The other methods ranked up to twelve of its configurations within 2 eV of its lowest, in that basis. Its own lowest few and each of theirs were then run in the triple-zeta basis, where each method gives its lowest. They all start from r²SCAN's orbitals, so they can miss a state that it puts higher or lacks, as where Hartree–Fock would part the two spins further, or slide into another of the same symmetry. No solution's stability was tested, so one may be a saddle point, and too high. For each free atom, up to eight within 2 eV were run in every method. A d-block atom was also run from every high-spin filling of its s and d orbitals, and of their hybrids. Under about 100 eV, Hartree–Fock then made a like search of its own for the pair, and gives the lower of its two results. MP2 and CCSD(T) weren't run on that search's states. Since r²SCAN doesn't keep Tc's d⁵s², every method, with MP2 and CCSD(T), was also run under about 15 eV from the free atoms' Hartree–Fock orbitals, with Tc in that state and any spins opposed, and gives its lowest result. The turning point of a head-on collision with that energy in the centre-of-mass frame, by interpolating each method's energies. MP2 and CCSD(T) freeze the inner shells of heavy pairs. Hartree–Fock has no correlation, so it's also tallied apart. Pairs of noble gases missed our check against 26 curves of 14 pairs, which were fitted to the scattering of fast beams between 1954 and 1974, and mostly come from one review (Leonas, Sov. Phys. Usp. 15, 266 (1973)). At the middles of those curves, from 0.4 to 78 eV, r²SCAN's closest approach is off by a mean 5.4% (the mark was 5%, the signed mean is +3.7% and the worst 13%), CCSD(T)'s by 5.4% and the ZBL formula's by 9.7%. In its changes between pairs, of a mean 0.61 Å, r²SCAN is off by 21% (the mark was a third), with the right sign in 219 of the 222 over 0.1 Å. Other pairs are unchecked."}], "members": [{"member": "H", "r²SCAN": -1.3, "LDA": -1.5, "PBE0": -1.3, "ωB97M-V": -1.3, "Hartree–Fock": -1.0, "MP2": -1.3, "CCSD(T)": -1.3}, {"member": "He", "r²SCAN": 8.0, "LDA": 7.4, "PBE0": 8.0, "ωB97M-V": 8.0, "Hartree–Fock": 8.7, "MP2": 8.2, "CCSD(T)": 8.2}, {"member": "Li", "r²SCAN": 5.9, "LDA": 5.5, "PBE0": 5.9, "ωB97M-V": 6.0, "Hartree–Fock": 6.4, "MP2": 6.0, "CCSD(T)": 6.0}, {"member": "Be", "r²SCAN": 3.4, "LDA": 3.0, "PBE0": 3.5, "ωB97M-V": 3.7, "Hartree–Fock": 3.9, "MP2": 3.5, "CCSD(T)": 3.6}, {"member": "B", "r²SCAN": 1.1, "LDA": 0.5, "PBE0": 1.2, "ωB97M-V": 1.3, "Hartree–Fock": 1.7, "MP2": 1.2, "CCSD(T)": 1.3}, {"member": "C", "r²SCAN": -1.2, "LDA": -1.9, "PBE0": -1.2, "ωB97M-V": -1.1, "Hartree–Fock": -0.4, "MP2": -1.2, "CCSD(T)": -1.1}, {"member": "N", "r²SCAN": -2.4, "LDA": -3.3, "PBE0": -2.5, "ωB97M-V": -2.5, "Hartree–Fock": -1.5, "MP2": -2.5, "CCSD(T)": -2.4}, {"member": "F", "r²SCAN": 1.1, "LDA": 0.4, "PBE0": 1.1, "ωB97M-V": 1.2, "Hartree–Fock": 1.9, "MP2": 1.2, "CCSD(T)": 1.2}, {"member": "Ne", "r²SCAN": 2.8, "LDA": 2.4, "PBE0": 2.8, "ωB97M-V": 2.9, "Hartree–Fock": 3.1, "MP2": 2.9, "CCSD(T)": 2.9}, {"member": "Na", "r²SCAN": 2.0, "LDA": 1.5, "PBE0": 1.9, "ωB97M-V": 2.0, "Hartree–Fock": 2.3, "MP2": 2.0, "CCSD(T)": 2.0}, {"member": "Mg", "r²SCAN": 1.7, "LDA": 1.3, "PBE0": 1.7, "ωB97M-V": 1.9, "Hartree–Fock": 2.0, "MP2": 1.7, "CCSD(T)": 1.7}, {"member": "Al", "r²SCAN": 1.2, "LDA": 0.8, "PBE0": 1.3, "ωB97M-V": 1.4, "Hartree–Fock": 1.7, "MP2": 1.3, "CCSD(T)": 1.3}, {"member": "Si", "r²SCAN": 0.8, "LDA": 0.3, "PBE0": 0.9, "ωB97M-V": 0.9, "Hartree–Fock": 1.5, "MP2": 0.8, "CCSD(T)": 0.9}, {"member": "P", "r²SCAN": 0.7, "LDA": 0.1, "PBE0": 0.8, "ωB97M-V": 0.7, "Hartree–Fock": 1.6, "MP2": 0.7, "CCSD(T)": 0.8}, {"member": "S", "r²SCAN": 1.4, "LDA": 0.8, "PBE0": 1.5, "ωB97M-V": 1.5, "Hartree–Fock": 2.2, "MP2": 1.4, "CCSD(T)": 1.5}, {"member": "Cl", "r²SCAN": 3.2, "LDA": 2.5, "PBE0": 3.2, "ωB97M-V": 3.2, "Hartree–Fock": 3.9, "MP2": 3.1, "CCSD(T)": 3.2}, {"member": "Ar", "r²SCAN": 7.1, "LDA": 6.4, "PBE0": 7.0, "ωB97M-V": 7.1, "Hartree–Fock": 7.7, "MP2": 7.1, "CCSD(T)": 7.1}, {"member": "K", "r²SCAN": 7.8, "LDA": 7.2, "PBE0": 7.9, "ωB97M-V": 8.0, "Hartree–Fock": 8.9, "MP2": 8.1, "CCSD(T)": 8.1}, {"member": "Ca", "r²SCAN": 7.0, "LDA": 6.4, "PBE0": 7.1, "ωB97M-V": 7.3, "Hartree–Fock": 8.3, "MP2": 7.5, "CCSD(T)": 7.5}, {"member": "Sc", "r²SCAN": 4.9, "LDA": 4.3, "PBE0": 5.1, "ωB97M-V": 5.3, "Hartree–Fock": 6.1, "MP2": 5.3, "CCSD(T)": 5.4}, {"member": "Ti", "r²SCAN": 3.0, "LDA": 2.4, "PBE0": 3.0, "ωB97M-V": 3.2, "Hartree–Fock": 3.9, "MP2": 3.2, "CCSD(T)": 3.3}, {"member": "V", "r²SCAN": 1.5, "LDA": 0.8, "PBE0": 1.5, "ωB97M-V": 1.6, "Hartree–Fock": 2.2, "MP2": 1.5, "CCSD(T)": 1.6}, {"member": "Cr", "r²SCAN": 0.1, "LDA": -0.6, "PBE0": 0.1, "ωB97M-V": 0.1, "Hartree–Fock": 1.1, "MP2": 0.0, "CCSD(T)": 0.1}, {"member": "Mn", "r²SCAN": -1.9, "LDA": -2.7, "PBE0": -1.8, "ωB97M-V": -1.6, "Hartree–Fock": -0.3, "MP2": -2.0, "CCSD(T)": -1.5}, {"member": "Fe", "r²SCAN": -4.1, "LDA": -4.9, "PBE0": -4.0, "ωB97M-V": -3.9, "Hartree–Fock": -2.6, "MP2": -4.3, "CCSD(T)": -3.9}, {"member": "Co", "r²SCAN": -5.6, "LDA": -6.2, "PBE0": -5.5, "ωB97M-V": -5.4, "Hartree–Fock": -4.4, "MP2": -5.7, "CCSD(T)": -5.4}, {"member": "Ni", "r²SCAN": -6.4, "LDA": -7.0, "PBE0": -6.4, "ωB97M-V": -6.2, "Hartree–Fock": -5.5, "MP2": -6.4, "CCSD(T)": -6.3}, {"member": "Cu", "r²SCAN": -6.5, "LDA": -6.8, "PBE0": -6.4, "ωB97M-V": -6.3, "Hartree–Fock": -6.1, "MP2": -6.3, "CCSD(T)": -6.4}, {"member": "Zn", "r²SCAN": -5.8, "LDA": -6.1, "PBE0": -5.7, "ωB97M-V": -5.5, "Hartree–Fock": -5.5, "MP2": -5.7, "CCSD(T)": -5.6}, {"member": "Ga", "r²SCAN": -5.5, "LDA": -5.9, "PBE0": -5.4, "ωB97M-V": -5.3, "Hartree–Fock": -5.1, "MP2": -5.5, "CCSD(T)": -5.4}, {"member": "Ge", "r²SCAN": -5.3, "LDA": -5.7, "PBE0": -5.2, "ωB97M-V": -5.1, "Hartree–Fock": -4.8, "MP2": -5.3, "CCSD(T)": -5.2}, {"member": "As", "r²SCAN": -4.9, "LDA": -5.4, "PBE0": -4.8, "ωB97M-V": -4.8, "Hartree–Fock": -4.2, "MP2": -4.9, "CCSD(T)": -4.8}, {"member": "Se", "r²SCAN": -3.6, "LDA": -4.1, "PBE0": -3.5, "ωB97M-V": -3.4, "Hartree–Fock": -2.9, "MP2": -3.6, "CCSD(T)": -3.5}, {"member": "Br", "r²SCAN": -1.4, "LDA": -2.0, "PBE0": -1.4, "ωB97M-V": -1.4, "Hartree–Fock": -0.8, "MP2": -1.5, "CCSD(T)": -1.5}, {"member": "Kr", "r²SCAN": 2.1, "LDA": 1.5, "PBE0": 2.1, "ωB97M-V": 2.2, "Hartree–Fock": 2.7, "MP2": 2.1, "CCSD(T)": 2.2}, {"member": "Rb", "r²SCAN": 3.6, "LDA": 3.0, "PBE0": 3.6, "ωB97M-V": 3.7, "Hartree–Fock": 4.5, "MP2": 3.7, "CCSD(T)": 3.7}, {"member": "Sr", "r²SCAN": 3.9, "LDA": 3.5, "PBE0": 4.0, "ωB97M-V": 4.3, "Hartree–Fock": 5.0, "MP2": 4.3, "CCSD(T)": 4.4}, {"member": "Y", "r²SCAN": 3.1, "LDA": 2.6, "PBE0": 3.2, "ωB97M-V": 3.4, "Hartree–Fock": 4.1, "MP2": 3.4, "CCSD(T)": 3.5}, {"member": "Zr", "r²SCAN": 2.5, "LDA": 1.8, "PBE0": 2.4, "ωB97M-V": 2.6, "Hartree–Fock": 3.3, "MP2": 2.6, "CCSD(T)": 2.7}, {"member": "Nb", "r²SCAN": 1.7, "LDA": 1.0, "PBE0": 1.7, "ωB97M-V": 1.7, "Hartree–Fock": 2.8, "MP2": 1.6, "CCSD(T)": 1.7}, {"member": "Mo", "r²SCAN": 0.9, "LDA": 0.1, "PBE0": 0.8, "ωB97M-V": 0.8, "Hartree–Fock": 2.1, "MP2": 0.8, "CCSD(T)": 0.9}, {"member": "Tc", "r²SCAN": -0.6, "LDA": -1.4, "PBE0": -0.7, "ωB97M-V": -0.6, "Hartree–Fock": 0.7, "MP2": -0.6, "CCSD(T)": -0.5}, {"member": "Ru", "r²SCAN": -1.6, "LDA": -2.3, "PBE0": -1.6, "ωB97M-V": -1.6, "Hartree–Fock": -0.7, "MP2": -1.7, "CCSD(T)": -1.6}, {"member": "Rh", "r²SCAN": -2.0, "LDA": -2.6, "PBE0": -2.0, "ωB97M-V": -2.0, "Hartree–Fock": -1.3, "MP2": -2.1, "CCSD(T)": -2.0}, {"member": "Pd", "r²SCAN": -1.8, "LDA": -2.3, "PBE0": -1.8, "ωB97M-V": -1.6, "Hartree–Fock": -1.3, "MP2": -1.8, "CCSD(T)": -1.7}, {"member": "Ag", "r²SCAN": -1.3, "LDA": -1.7, "PBE0": -1.2, "ωB97M-V": -1.1, "Hartree–Fock": -0.7, "MP2": -1.3, "CCSD(T)": -1.2}, {"member": "Cd", "r²SCAN": -0.7, "LDA": -1.1, "PBE0": -0.7, "ωB97M-V": -0.6, "Hartree–Fock": -0.3, "MP2": -0.7, "CCSD(T)": -0.6}, {"member": "In", "r²SCAN": -0.7, "LDA": -1.1, "PBE0": -0.6, "ωB97M-V": -0.6, "Hartree–Fock": -0.2, "MP2": -0.7, "CCSD(T)": -0.6}, {"member": "Sn", "r²SCAN": -0.7, "LDA": -1.2, "PBE0": -0.6, "ωB97M-V": -0.6, "Hartree–Fock": -0.1, "MP2": -0.7, "CCSD(T)": -0.6}, {"member": "Sb", "r²SCAN": -0.7, "LDA": -1.3, "PBE0": -0.7, "ωB97M-V": -0.6, "Hartree–Fock": 0.1, "MP2": -0.8, "CCSD(T)": -0.7}, {"member": "Te", "r²SCAN": 0.1, "LDA": -0.4, "PBE0": 0.1, "ωB97M-V": 0.3, "Hartree–Fock": 0.8, "MP2": 0.0, "CCSD(T)": 0.2}, {"member": "I", "r²SCAN": 1.7, "LDA": 1.1, "PBE0": 1.7, "ωB97M-V": 1.8, "Hartree–Fock": 2.4, "MP2": 1.6, "CCSD(T)": 1.7}, {"member": "Xe", "r²SCAN": 4.6, "LDA": 3.9, "PBE0": 4.5, "ωB97M-V": 4.7, "Hartree–Fock": 5.3, "MP2": 4.6, "CCSD(T)": 4.6}, {"member": "Cs", "r²SCAN": 5.5, "LDA": 4.9, "PBE0": 5.5, "ωB97M-V": 5.7, "Hartree–Fock": 6.5, "MP2": 5.6, "CCSD(T)": 5.7}, {"member": "Ba", "r²SCAN": 5.4, "LDA": 4.9, "PBE0": 5.5, "ωB97M-V": 5.8, "Hartree–Fock": 6.6, "MP2": 5.9, "CCSD(T)": 6.0}, {"member": "La", "r²SCAN": 4.1, "LDA": 3.5, "PBE0": 4.3, "ωB97M-V": 4.4, "Hartree–Fock": 5.7, "MP2": 4.8, "CCSD(T)": 4.9}, {"member": "Hf", "r²SCAN": -4.4, "LDA": -4.8, "PBE0": -4.2, "ωB97M-V": -4.1, "Hartree–Fock": -3.6, "MP2": -4.4, "CCSD(T)": -4.1}, {"member": "Ta", "r²SCAN": -4.5, "LDA": -5.0, "PBE0": -4.4, "ωB97M-V": -4.3, "Hartree–Fock": -3.5, "MP2": -4.6, "CCSD(T)": -4.4}, {"member": "W", "r²SCAN": -4.6, "LDA": -5.2, "PBE0": -4.5, "ωB97M-V": -4.6, "Hartree–Fock": -3.5, "MP2": -4.4, "CCSD(T)": -4.3}, {"member": "Re", "r²SCAN": -5.1, "LDA": -5.7, "PBE0": -5.0, "ωB97M-V": -4.9, "Hartree–Fock": -3.9, "MP2": -4.7, "CCSD(T)": -4.6}, {"member": "Os", "r²SCAN": -5.7, "LDA": -6.3, "PBE0": -5.7, "ωB97M-V": -5.5, "Hartree–Fock": -4.8, "MP2": -5.4, "CCSD(T)": -5.3}, {"member": "Ir", "r²SCAN": -5.7, "LDA": -6.3, "PBE0": -5.7, "ωB97M-V": -5.6, "Hartree–Fock": -5.0, "MP2": -5.5, "CCSD(T)": -5.4}, {"member": "Pt", "r²SCAN": -5.2, "LDA": -5.7, "PBE0": -5.2, "ωB97M-V": -5.1, "Hartree–Fock": -4.7, "MP2": -5.0, "CCSD(T)": -4.9}, {"member": "Au", "r²SCAN": -4.2, "LDA": -4.6, "PBE0": -4.1, "ωB97M-V": -4.1, "Hartree–Fock": -3.8, "MP2": -3.9, "CCSD(T)": -3.9}, {"member": "Hg", "r²SCAN": -3.0, "LDA": -3.4, "PBE0": -3.0, "ωB97M-V": -2.9, "Hartree–Fock": -2.7, "MP2": -2.8, "CCSD(T)": -2.7}, {"member": "Tl", "r²SCAN": -2.8, "LDA": -3.2, "PBE0": -2.8, "ωB97M-V": -2.7, "Hartree–Fock": -2.3, "MP2": -2.6, "CCSD(T)": -2.5}, {"member": "Pb", "r²SCAN": -2.5, "LDA": -3.0, "PBE0": -2.5, "ωB97M-V": -2.5, "Hartree–Fock": -1.9, "MP2": -2.3, "CCSD(T)": -2.3}, {"member": "Bi", "r²SCAN": -2.3, "LDA": -2.9, "PBE0": -2.3, "ωB97M-V": -2.3, "Hartree–Fock": -1.6, "MP2": -2.1, "CCSD(T)": -2.1}], "agreement": {"margin": 0.5, "all methods but Hartree–Fock": {"on_each_member's_sign": {"agree": 60, "disagree": 0, "too_close_to_tell": 8}, "on_each_pair's_order": {"agree": 2057, "disagree": 0, "too_close_to_tell": 221}}, "all methods": {"on_each_member's_sign": {"agree": 54, "disagree": 2, "too_close_to_tell": 12}, "on_each_pair's_order": {"agree": 2021, "disagree": 1, "too_close_to_tell": 256}}, "LDA against r²SCAN": {"on_each_member's_sign": {"agree": 61, "disagree": 0, "too_close_to_tell": 7}, "on_each_pair's_order": {"agree": 2082, "disagree": 0, "too_close_to_tell": 196}, "mean_difference": -0.554, "mean_absolute_difference_as_percent_of_the_mean_size": 17.1, "mean_absolute_difference_in_changes_between_members_as_percent_of_their_mean_size": 3.4}, "PBE0 against r²SCAN": {"on_each_member's_sign": {"agree": 66, "disagree": 0, "too_close_to_tell": 2}, "on_each_pair's_order": {"agree": 2101, "disagree": 0, "too_close_to_tell": 177}, "mean_difference": 0.0382, "mean_absolute_difference_as_percent_of_the_mean_size": 1.8, "mean_absolute_difference_in_changes_between_members_as_percent_of_their_mean_size": 1.7}, "ωB97M-V against r²SCAN": {"on_each_member's_sign": {"agree": 66, "disagree": 0, "too_close_to_tell": 2}, "on_each_pair's_order": {"agree": 2090, "disagree": 0, "too_close_to_tell": 188}, "mean_difference": 0.134, "mean_absolute_difference_as_percent_of_the_mean_size": 4.3, "mean_absolute_difference_in_changes_between_members_as_percent_of_their_mean_size": 2.9}, "MP2 against r²SCAN": {"on_each_member's_sign": {"agree": 66, "disagree": 0, "too_close_to_tell": 2}, "on_each_pair's_order": {"agree": 2091, "disagree": 0, "too_close_to_tell": 187}, "mean_difference": 0.0809, "mean_absolute_difference_as_percent_of_the_mean_size": 4.0, "mean_absolute_difference_in_changes_between_members_as_percent_of_their_mean_size": 4.2}, "CCSD(T) against r²SCAN": {"on_each_member's_sign": {"agree": 65, "disagree": 0, "too_close_to_tell": 3}, "on_each_pair's_order": {"agree": 2090, "disagree": 0, "too_close_to_tell": 188}, "mean_difference": 0.172, "mean_absolute_difference_as_percent_of_the_mean_size": 5.4, "mean_absolute_difference_in_changes_between_members_as_percent_of_their_mean_size": 4.0}, "Hartree–Fock against r²SCAN": {"on_each_member's_sign": {"agree": 59, "disagree": 1, "too_close_to_tell": 8}, "on_each_pair's_order": {"agree": 2063, "disagree": 1, "too_close_to_tell": 214}, "mean_difference": 0.776, "mean_absolute_difference_as_percent_of_the_mean_size": 24.0, "mean_absolute_difference_in_changes_between_members_as_percent_of_their_mean_size": 8.1}}}, {"quantity": "the closest approach at 1000 eV, in Å", "methods_and_checks": [{"for": ["H", "He", "Li", "Be", "B", "C", "N", "F", "Ne", "Na", "Mg", "Al", "Si", "P", "S", "Cl", "Ar", "K", "Ca", "Sc", "Ti", "V", "Cr", "Mn", "Fe", "Co", "Ni", "Cu", "Zn", "Ga", "Ge", "As", "Se", "Br", "Kr", "Rb", "Sr", "Y", "Zr", "Nb", "Mo", "Ru", "Rh", "Pd", "Ag", "Cd", "In", "Sn", "Sb", "Te", "I", "Xe", "Cs", "Ba", "La", "Hf", "Ta", "W", "Re", "Os", "Ir", "Pt", "Au", "Hg", "Tl", "Pb", "Bi"], "about": "All-electron calculations in PySCF, spin-unrestricted, with scalar relativity (spin-free X2C), Gaussian nuclei, density fitting and no spin–orbit coupling. The basis is Dyall's uncontracted all-electron triple-zeta one, to which we added even-tempered diffuse functions, and d and f functions in its gaps. It has no counterpoise correction. Of the functionals, r²SCAN is the main one, and only ωB97M-V has a term for dispersion. At each distance r²SCAN searched the spins and the numbers of filled σ, π, δ and φ orbitals, in the like double-zeta basis, with real orbitals and the symmetry C2v. It moved one electron at a time, tried the neighbouring distances' configurations and orbitals, and tried opposite spins on the two atoms. The other methods ranked up to twelve of its configurations within 2 eV of its lowest, in that basis. Its own lowest few and each of theirs were then run in the triple-zeta basis, where each method gives its lowest. They all start from r²SCAN's orbitals, so they can miss a state that it puts higher or lacks, as where Hartree–Fock would part the two spins further, or slide into another of the same symmetry. No solution's stability was tested, so one may be a saddle point, and too high. For each free atom, up to eight within 2 eV were run in every method. A d-block atom was also run from every high-spin filling of its s and d orbitals, and of their hybrids. Under about 100 eV, Hartree–Fock then made a like search of its own for the pair, and gives the lower of its two results. MP2 and CCSD(T) weren't run on that search's states. The turning point of a head-on collision with that energy in the centre-of-mass frame, by interpolating each method's energies. MP2 and CCSD(T) freeze the inner shells of heavy pairs. Hartree–Fock has no correlation, so it's also tallied apart. Pairs of noble gases missed our check against 26 curves of 14 pairs, which were fitted to the scattering of fast beams between 1954 and 1974, and mostly come from one review (Leonas, Sov. Phys. Usp. 15, 266 (1973)). At the middles of those curves, from 0.4 to 78 eV, r²SCAN's closest approach is off by a mean 5.4% (the mark was 5%, the signed mean is +3.7% and the worst 13%), CCSD(T)'s by 5.4% and the ZBL formula's by 9.7%. In its changes between pairs, of a mean 0.61 Å, r²SCAN is off by 21% (the mark was a third), with the right sign in 219 of the 222 over 0.1 Å. Other pairs are unchecked."}, {"for": ["Tc"], "about": "All-electron calculations in PySCF, spin-unrestricted, with scalar relativity (spin-free X2C), Gaussian nuclei, density fitting and no spin–orbit coupling. The basis is Dyall's uncontracted all-electron triple-zeta one, to which we added even-tempered diffuse functions, and d and f functions in its gaps. It has no counterpoise correction. Of the functionals, r²SCAN is the main one, and only ωB97M-V has a term for dispersion. At each distance r²SCAN searched the spins and the numbers of filled σ, π, δ and φ orbitals, in the like double-zeta basis, with real orbitals and the symmetry C2v. It moved one electron at a time, tried the neighbouring distances' configurations and orbitals, and tried opposite spins on the two atoms. The other methods ranked up to twelve of its configurations within 2 eV of its lowest, in that basis. Its own lowest few and each of theirs were then run in the triple-zeta basis, where each method gives its lowest. They all start from r²SCAN's orbitals, so they can miss a state that it puts higher or lacks, as where Hartree–Fock would part the two spins further, or slide into another of the same symmetry. No solution's stability was tested, so one may be a saddle point, and too high. For each free atom, up to eight within 2 eV were run in every method. A d-block atom was also run from every high-spin filling of its s and d orbitals, and of their hybrids. Under about 100 eV, Hartree–Fock then made a like search of its own for the pair, and gives the lower of its two results. MP2 and CCSD(T) weren't run on that search's states. Since r²SCAN doesn't keep Tc's d⁵s², every method, with MP2 and CCSD(T), was also run under about 15 eV from the free atoms' Hartree–Fock orbitals, with Tc in that state and any spins opposed, and gives its lowest result. The turning point of a head-on collision with that energy in the centre-of-mass frame, by interpolating each method's energies. MP2 and CCSD(T) freeze the inner shells of heavy pairs. Hartree–Fock has no correlation, so it's also tallied apart. Pairs of noble gases missed our check against 26 curves of 14 pairs, which were fitted to the scattering of fast beams between 1954 and 1974, and mostly come from one review (Leonas, Sov. Phys. Usp. 15, 266 (1973)). At the middles of those curves, from 0.4 to 78 eV, r²SCAN's closest approach is off by a mean 5.4% (the mark was 5%, the signed mean is +3.7% and the worst 13%), CCSD(T)'s by 5.4% and the ZBL formula's by 9.7%. In its changes between pairs, of a mean 0.61 Å, r²SCAN is off by 21% (the mark was a third), with the right sign in 219 of the 222 over 0.1 Å. Other pairs are unchecked."}], "members": [{"member": "H", "r²SCAN": 0.105, "LDA": 0.105, "PBE0": 0.105, "ωB97M-V": 0.105, "Hartree–Fock": 0.105, "MP2": 0.105, "CCSD(T)": 0.105}, {"member": "He", "r²SCAN": 0.159, "LDA": 0.159, "PBE0": 0.159, "ωB97M-V": 0.159, "Hartree–Fock": 0.159, "MP2": 0.159, "CCSD(T)": 0.159}, {"member": "Li", "r²SCAN": 0.197, "LDA": 0.197, "PBE0": 0.197, "ωB97M-V": 0.197, "Hartree–Fock": 0.197, "MP2": 0.197, "CCSD(T)": 0.197}, {"member": "Be", "r²SCAN": 0.23, "LDA": 0.229, "PBE0": 0.23, "ωB97M-V": 0.23, "Hartree–Fock": 0.23, "MP2": 0.23, "CCSD(T)": 0.23}, {"member": "B", "r²SCAN": 0.259, "LDA": 0.258, "PBE0": 0.259, "ωB97M-V": 0.259, "Hartree–Fock": 0.259, "MP2": 0.259, "CCSD(T)": 0.259}, {"member": "C", "r²SCAN": 0.28, "LDA": 0.28, "PBE0": 0.28, "ωB97M-V": 0.28, "Hartree–Fock": 0.281, "MP2": 0.281, "CCSD(T)": 0.281}, {"member": "N", "r²SCAN": 0.297, "LDA": 0.297, "PBE0": 0.297, "ωB97M-V": 0.297, "Hartree–Fock": 0.298, "MP2": 0.297, "CCSD(T)": 0.297}, {"member": "F", "r²SCAN": 0.323, "LDA": 0.322, "PBE0": 0.323, "ωB97M-V": 0.323, "Hartree–Fock": 0.323, "MP2": 0.323, "CCSD(T)": 0.323}, {"member": "Ne", "r²SCAN": 0.334, "LDA": 0.334, "PBE0": 0.334, "ωB97M-V": 0.334, "Hartree–Fock": 0.335, "MP2": 0.334, "CCSD(T)": 0.334}, {"member": "Na", "r²SCAN": 0.345, "LDA": 0.344, "PBE0": 0.345, "ωB97M-V": 0.345, "Hartree–Fock": 0.345, "MP2": 0.345, "CCSD(T)": 0.345}, {"member": "Mg", "r²SCAN": 0.356, "LDA": 0.355, "PBE0": 0.356, "ωB97M-V": 0.356, "Hartree–Fock": 0.356, "MP2": 0.356, "CCSD(T)": 0.356}, {"member": "Al", "r²SCAN": 0.367, "LDA": 0.366, "PBE0": 0.367, "ωB97M-V": 0.367, "Hartree–Fock": 0.367, "MP2": 0.367, "CCSD(T)": 0.367}, {"member": "Si", "r²SCAN": 0.379, "LDA": 0.378, "PBE0": 0.378, "ωB97M-V": 0.379, "Hartree–Fock": 0.379, "MP2": 0.379, "CCSD(T)": 0.379}, {"member": "P", "r²SCAN": 0.391, "LDA": 0.39, "PBE0": 0.391, "ωB97M-V": 0.391, "Hartree–Fock": 0.392, "MP2": 0.391, "CCSD(T)": 0.391}, {"member": "S", "r²SCAN": 0.403, "LDA": 0.402, "PBE0": 0.403, "ωB97M-V": 0.403, "Hartree–Fock": 0.404, "MP2": 0.403, "CCSD(T)": 0.404}, {"member": "Cl", "r²SCAN": 0.413, "LDA": 0.412, "PBE0": 0.413, "ωB97M-V": 0.413, "Hartree–Fock": 0.414, "MP2": 0.413, "CCSD(T)": 0.413}, {"member": "Ar", "r²SCAN": 0.42, "LDA": 0.419, "PBE0": 0.42, "ωB97M-V": 0.42, "Hartree–Fock": 0.421, "MP2": 0.42, "CCSD(T)": 0.42}, {"member": "K", "r²SCAN": 0.424, "LDA": 0.423, "PBE0": 0.423, "ωB97M-V": 0.424, "Hartree–Fock": 0.425, "MP2": 0.424, "CCSD(T)": 0.424}, {"member": "Ca", "r²SCAN": 0.426, "LDA": 0.424, "PBE0": 0.425, "ωB97M-V": 0.426, "Hartree–Fock": 0.427, "MP2": 0.426, "CCSD(T)": 0.426}, {"member": "Sc", "r²SCAN": 0.426, "LDA": 0.425, "PBE0": 0.426, "ωB97M-V": 0.427, "Hartree–Fock": 0.427, "MP2": 0.426, "CCSD(T)": 0.427}, {"member": "Ti", "r²SCAN": 0.428, "LDA": 0.427, "PBE0": 0.428, "ωB97M-V": 0.428, "Hartree–Fock": 0.429, "MP2": 0.428, "CCSD(T)": 0.428}, {"member": "V", "r²SCAN": 0.43, "LDA": 0.429, "PBE0": 0.43, "ωB97M-V": 0.43, "Hartree–Fock": 0.431, "MP2": 0.43, "CCSD(T)": 0.43}, {"member": "Cr", "r²SCAN": 0.433, "LDA": 0.432, "PBE0": 0.432, "ωB97M-V": 0.433, "Hartree–Fock": 0.433, "MP2": 0.432, "CCSD(T)": 0.432}, {"member": "Mn", "r²SCAN": 0.435, "LDA": 0.434, "PBE0": 0.435, "ωB97M-V": 0.435, "Hartree–Fock": 0.436, "MP2": 0.435, "CCSD(T)": 0.435}, {"member": "Fe", "r²SCAN": 0.438, "LDA": 0.437, "PBE0": 0.438, "ωB97M-V": 0.438, "Hartree–Fock": 0.439, "MP2": 0.438, "CCSD(T)": 0.438}, {"member": "Co", "r²SCAN": 0.442, "LDA": 0.441, "PBE0": 0.442, "ωB97M-V": 0.442, "Hartree–Fock": 0.443, "MP2": 0.442, "CCSD(T)": 0.442}, {"member": "Ni", "r²SCAN": 0.447, "LDA": 0.446, "PBE0": 0.447, "ωB97M-V": 0.447, "Hartree–Fock": 0.448, "MP2": 0.447, "CCSD(T)": 0.447}, {"member": "Cu", "r²SCAN": 0.452, "LDA": 0.451, "PBE0": 0.451, "ωB97M-V": 0.452, "Hartree–Fock": 0.452, "MP2": 0.452, "CCSD(T)": 0.452}, {"member": "Zn", "r²SCAN": 0.457, "LDA": 0.456, "PBE0": 0.457, "ωB97M-V": 0.457, "Hartree–Fock": 0.457, "MP2": 0.457, "CCSD(T)": 0.457}, {"member": "Ga", "r²SCAN": 0.461, "LDA": 0.46, "PBE0": 0.461, "ωB97M-V": 0.462, "Hartree–Fock": 0.462, "MP2": 0.462, "CCSD(T)": 0.462}, {"member": "Ge", "r²SCAN": 0.468, "LDA": 0.466, "PBE0": 0.467, "ωB97M-V": 0.468, "Hartree–Fock": 0.468, "MP2": 0.468, "CCSD(T)": 0.468}, {"member": "As", "r²SCAN": 0.474, "LDA": 0.473, "PBE0": 0.474, "ωB97M-V": 0.474, "Hartree–Fock": 0.475, "MP2": 0.474, "CCSD(T)": 0.474}, {"member": "Se", "r²SCAN": 0.481, "LDA": 0.48, "PBE0": 0.481, "ωB97M-V": 0.481, "Hartree–Fock": 0.482, "MP2": 0.481, "CCSD(T)": 0.482}, {"member": "Br", "r²SCAN": 0.489, "LDA": 0.487, "PBE0": 0.489, "ωB97M-V": 0.489, "Hartree–Fock": 0.49, "MP2": 0.489, "CCSD(T)": 0.489}, {"member": "Kr", "r²SCAN": 0.496, "LDA": 0.495, "PBE0": 0.496, "ωB97M-V": 0.496, "Hartree–Fock": 0.497, "MP2": 0.496, "CCSD(T)": 0.497}, {"member": "Rb", "r²SCAN": 0.501, "LDA": 0.5, "PBE0": 0.501, "ωB97M-V": 0.501, "Hartree–Fock": 0.503, "MP2": 0.501, "CCSD(T)": 0.502}, {"member": "Sr", "r²SCAN": 0.505, "LDA": 0.504, "PBE0": 0.505, "ωB97M-V": 0.505, "Hartree–Fock": 0.506, "MP2": 0.505, "CCSD(T)": 0.505}, {"member": "Y", "r²SCAN": 0.507, "LDA": 0.506, "PBE0": 0.507, "ωB97M-V": 0.507, "Hartree–Fock": 0.508, "MP2": 0.507, "CCSD(T)": 0.507}, {"member": "Zr", "r²SCAN": 0.508, "LDA": 0.507, "PBE0": 0.508, "ωB97M-V": 0.509, "Hartree–Fock": 0.509, "MP2": 0.508, "CCSD(T)": 0.509}, {"member": "Nb", "r²SCAN": 0.51, "LDA": 0.509, "PBE0": 0.51, "ωB97M-V": 0.51, "Hartree–Fock": 0.511, "MP2": 0.51, "CCSD(T)": 0.51}, {"member": "Mo", "r²SCAN": 0.511, "LDA": 0.51, "PBE0": 0.511, "ωB97M-V": 0.511, "Hartree–Fock": 0.512, "MP2": 0.511, "CCSD(T)": 0.511}, {"member": "Tc", "r²SCAN": 0.513, "LDA": 0.511, "PBE0": 0.512, "ωB97M-V": 0.513, "Hartree–Fock": 0.514, "MP2": 0.512, "CCSD(T)": 0.513}, {"member": "Ru", "r²SCAN": 0.515, "LDA": 0.513, "PBE0": 0.514, "ωB97M-V": 0.515, "Hartree–Fock": 0.515, "MP2": 0.515, "CCSD(T)": 0.515}, {"member": "Rh", "r²SCAN": 0.517, "LDA": 0.516, "PBE0": 0.517, "ωB97M-V": 0.518, "Hartree–Fock": 0.518, "MP2": 0.517, "CCSD(T)": 0.518}, {"member": "Pd", "r²SCAN": 0.521, "LDA": 0.52, "PBE0": 0.521, "ωB97M-V": 0.521, "Hartree–Fock": 0.521, "MP2": 0.521, "CCSD(T)": 0.521}, {"member": "Ag", "r²SCAN": 0.525, "LDA": 0.524, "PBE0": 0.525, "ωB97M-V": 0.525, "Hartree–Fock": 0.525, "MP2": 0.525, "CCSD(T)": 0.525}, {"member": "Cd", "r²SCAN": 0.528, "LDA": 0.527, "PBE0": 0.528, "ωB97M-V": 0.528, "Hartree–Fock": 0.529, "MP2": 0.528, "CCSD(T)": 0.529}, {"member": "In", "r²SCAN": 0.532, "LDA": 0.53, "PBE0": 0.531, "ωB97M-V": 0.532, "Hartree–Fock": 0.532, "MP2": 0.532, "CCSD(T)": 0.532}, {"member": "Sn", "r²SCAN": 0.536, "LDA": 0.535, "PBE0": 0.536, "ωB97M-V": 0.536, "Hartree–Fock": 0.537, "MP2": 0.536, "CCSD(T)": 0.536}, {"member": "Sb", "r²SCAN": 0.541, "LDA": 0.539, "PBE0": 0.541, "ωB97M-V": 0.541, "Hartree–Fock": 0.542, "MP2": 0.541, "CCSD(T)": 0.541}, {"member": "Te", "r²SCAN": 0.545, "LDA": 0.543, "PBE0": 0.545, "ωB97M-V": 0.545, "Hartree–Fock": 0.546, "MP2": 0.545, "CCSD(T)": 0.545}, {"member": "I", "r²SCAN": 0.549, "LDA": 0.547, "PBE0": 0.549, "ωB97M-V": 0.549, "Hartree–Fock": 0.551, "MP2": 0.549, "CCSD(T)": 0.549}, {"member": "Xe", "r²SCAN": 0.553, "LDA": 0.551, "PBE0": 0.552, "ωB97M-V": 0.553, "Hartree–Fock": 0.555}, {"member": "Cs", "r²SCAN": 0.554, "LDA": 0.552, "PBE0": 0.554, "ωB97M-V": 0.554, "Hartree–Fock": 0.556}, {"member": "Ba", "r²SCAN": 0.553, "LDA": 0.552, "PBE0": 0.553, "ωB97M-V": 0.554, "Hartree–Fock": 0.556, "MP2": 0.554, "CCSD(T)": 0.555}, {"member": "La", "r²SCAN": 0.551, "LDA": 0.549, "PBE0": 0.551, "ωB97M-V": 0.551, "Hartree–Fock": 0.554, "MP2": 0.552, "CCSD(T)": 0.552}, {"member": "Hf", "r²SCAN": 0.547, "LDA": 0.546, "PBE0": 0.547, "ωB97M-V": 0.548, "Hartree–Fock": 0.548, "MP2": 0.546, "CCSD(T)": 0.546}, {"member": "Ta", "r²SCAN": 0.55, "LDA": 0.549, "PBE0": 0.55, "ωB97M-V": 0.55, "Hartree–Fock": 0.55}, {"member": "W", "r²SCAN": 0.552, "LDA": 0.551, "PBE0": 0.552, "ωB97M-V": 0.552, "Hartree–Fock": 0.553}, {"member": "Re", "r²SCAN": 0.555, "LDA": 0.554, "PBE0": 0.555, "ωB97M-V": 0.555, "Hartree–Fock": 0.555}, {"member": "Os", "r²SCAN": 0.557, "LDA": 0.556, "PBE0": 0.557, "ωB97M-V": 0.557, "Hartree–Fock": 0.558}, {"member": "Ir", "r²SCAN": 0.56, "LDA": 0.559, "PBE0": 0.56, "ωB97M-V": 0.56, "Hartree–Fock": 0.561}, {"member": "Pt", "r²SCAN": 0.564, "LDA": 0.563, "PBE0": 0.564, "ωB97M-V": 0.564, "Hartree–Fock": 0.564}, {"member": "Au", "r²SCAN": 0.568, "LDA": 0.567, "PBE0": 0.568, "ωB97M-V": 0.568, "Hartree–Fock": 0.568}, {"member": "Hg", "r²SCAN": 0.572, "LDA": 0.57, "PBE0": 0.571, "ωB97M-V": 0.572, "Hartree–Fock": 0.572}, {"member": "Tl", "r²SCAN": 0.575, "LDA": 0.574, "PBE0": 0.575, "ωB97M-V": 0.575, "Hartree–Fock": 0.575}, {"member": "Pb", "r²SCAN": 0.579, "LDA": 0.578, "PBE0": 0.579, "ωB97M-V": 0.579, "Hartree–Fock": 0.58}, {"member": "Bi", "r²SCAN": 0.584, "LDA": 0.582, "PBE0": 0.584, "ωB97M-V": 0.584, "Hartree–Fock": 0.585, "MP2": 0.584, "CCSD(T)": 0.584}], "agreement": {"margin": 0.005, "all methods but Hartree–Fock": {"on_each_member's_sign": {"agree": 68, "disagree": 0}, "on_each_pair's_order": {"agree": 2178, "disagree": 0, "too_close_to_tell": 100}}, "all methods": {"on_each_member's_sign": {"agree": 68, "disagree": 0}, "on_each_pair's_order": {"agree": 2174, "disagree": 0, "too_close_to_tell": 104}}, "LDA against r²SCAN": {"on_each_member's_sign": {"agree": 68, "disagree": 0}, "on_each_pair's_order": {"agree": 2181, "disagree": 0, "too_close_to_tell": 97}, "mean_difference": -0.00112, "mean_absolute_difference_as_percent_of_the_mean_size": 0.2, "mean_absolute_difference_in_changes_between_members_as_percent_of_their_mean_size": 0.4}, "PBE0 against r²SCAN": {"on_each_member's_sign": {"agree": 68, "disagree": 0}, "on_each_pair's_order": {"agree": 2181, "disagree": 0, "too_close_to_tell": 97}, "mean_difference": -0.000162, "mean_absolute_difference_as_percent_of_the_mean_size": 0.0, "mean_absolute_difference_in_changes_between_members_as_percent_of_their_mean_size": 0.2}, "ωB97M-V against r²SCAN": {"on_each_member's_sign": {"agree": 68, "disagree": 0}, "on_each_pair's_order": {"agree": 2183, "disagree": 0, "too_close_to_tell": 95}, "mean_difference": 8.82e-05, "mean_absolute_difference_as_percent_of_the_mean_size": 0.0, "mean_absolute_difference_in_changes_between_members_as_percent_of_their_mean_size": 0.1}, "MP2 against r²SCAN": {"on_each_member's_sign": {"agree": 56, "disagree": 0}, "on_each_pair's_order": {"agree": 1484, "disagree": 0, "too_close_to_tell": 56}, "mean_difference": 1.79e-05, "mean_absolute_difference_as_percent_of_the_mean_size": 0.0, "mean_absolute_difference_in_changes_between_members_as_percent_of_their_mean_size": 0.2}, "CCSD(T) against r²SCAN": {"on_each_member's_sign": {"agree": 56, "disagree": 0}, "on_each_pair's_order": {"agree": 1483, "disagree": 0, "too_close_to_tell": 57}, "mean_difference": 0.000196, "mean_absolute_difference_as_percent_of_the_mean_size": 0.1, "mean_absolute_difference_in_changes_between_members_as_percent_of_their_mean_size": 0.4}, "Hartree–Fock against r²SCAN": {"on_each_member's_sign": {"agree": 68, "disagree": 0}, "on_each_pair's_order": {"agree": 2179, "disagree": 0, "too_close_to_tell": 99}, "mean_difference": 0.000765, "mean_absolute_difference_as_percent_of_the_mean_size": 0.2, "mean_absolute_difference_in_changes_between_members_as_percent_of_their_mean_size": 0.6}}}]}